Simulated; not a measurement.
{"formula": "Zn3Ga2Al3", "space_group": "Immm", "property": "plasma frequency and Fermi velocity", "method": {"name": "r²SCAN", "program": "The DFT code and BoltzTraP2 26.3.1", "known_error": "In our tests on 28 metals, its plasma frequencies missed the measured ones by 13% in the median and were mostly too high, most of all in the magnets Fe and FeSn, at 1.7 and 2.6 times the measured."}, "notes": ["BoltzTraP2 interpolated the bands from 9172 irreducible k-points. The sums over the Fermi surface are at 300 K, without spin–orbit coupling. The plasma frequency is Drude's, unscreened. All electrons are taken to have one mean free path λ, which isn't calculated. Correlations that make electrons heavier are left out."], "caution": "Some of these results are doubtful; see the notes after them.", "structure": {"cell": {"a": 3.962, "b": 4.02, "c": 15.866}, "sites": [["Zn", "2a", 0, 0, 0], ["Zn", "4j", 0.5, 0, 0.3811], ["Ga", "4i", 0, 0, 0.2506], ["Al", "2c", 0.5, 0.5, 0], ["Al", "4j", 0.5, 0, 0.124]], "relaxed_in": "r²SCAN", "starting_structure": "a calculated one from the Alexandria database"}, "values": {"plasma_frequency_eV": 10.61, "rms_fermi_velocity_1e5_m_per_s": 14.6, "resistivity_times_mean_free_path_1e-16_ohm_m2": 6.72, "lowest_plasma_frequency_eV": 9.73, "highest_plasma_frequency_eV": 11.1, "resistivity_times_mean_free_path_along_best_axis_1e-16_ohm_m2": 6.15, "resistivity_times_mean_free_path_along_worst_axis_1e-16_ohm_m2": 7.8}, "ground_state": {"method": "r²SCAN", "program": "dft", "energy_above_hull_meV_per_atom": 74, "magnetic_order": "none"}, "notes_on_the_results": {"notes": ["The plasma frequency is 11.10 eV along b, 10.95 along a and 9.73 along c, with a root mean square of 10.61. On their own k-mesh, these sums have 0.32 states per eV and atom at the Fermi level.", "The resistivity times λ is 6.15 × 10⁻¹⁶ Ω m² along b, 6.42 along a and 7.80 along c, with a harmonic mean of 6.72.", "These figures aren't quite converged: between the two densest k-meshes that were used, the lowest, the middle and the highest plasma frequency differ by 0.44, 0.23 and 0.32 eV, and their root mean square by 3%.", "The remaining notes are on the crystal's structure and ground state.", "The crystal's relaxation began in space group C2/m with 8 atoms in the primitive cell, and ended within 0.03 Å of the higher symmetry of space group Immm."]}, "run_times": {"this_property": ["r²SCAN single point with band energies, 17 runs (8 atoms, 360 k-points): from 6 s (bands at 164 k-points) to 47 s (bands at 1,031 k-points) on 16 vCPUs (Intel Xeon), summing to 5.1 min.", "BoltzTraP2, band interpolation and Boltzmann transport, 4 runs (8 atoms, 8 bands): from 11 s (457 irreducible k-points) to 58 s (3,094 irreducible k-points) on 4 vCPUs (AMD EPYC), summing to 98 s.", "BoltzTraP2, band interpolation and Boltzmann transport (8 atoms, 8 bands, 9,172 irreducible k-points): 3.8 min on 32 vCPUs (AMD EPYC).", "Together these used 3.5 vCPU-hours."]}}